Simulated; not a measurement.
{"formula": "LaAu3F12", "space_group": "R-3c", "property": "surface energy and band edges", "of": {"face": "(1 0 -1 4)", "termination": "F (out of AuF2), with F at 0.19 Å, AuF (out of AuF2) at 0.68 Å and F at 1.16 Å beneath it as cut"}, "method": {"name": "r²SCAN on a slab, with HSE06 for the band edges that are marked so", "program": "dft", "known_error": "In our tests on ten faces, ionisation energies were on average 0.4 eV off in HSE06 and 0.8 in r²SCAN, and up to 1.1 and 1.7 too low (MgO), and seven faces' affinities 0.3 and 0.4 eV off on average, and up to 0.9 and 1.2; the surface energy is untested."}, "notes": ["The band edges are the crystal's own, and leave out the face's states in the gap.", "The cut isn't flat, but goes round some atoms.", "The cut breaks 5.6 La–F (2.46 Å) bonds per nm², for the two new faces together.", "The slab is bare and stoichiometric. A learned potential (PET-OMat) chose its cut and starting positions, from which r²SCAN relaxed it, with its middle held. A reconstruction may have been missed.", "The remaining notes are on the crystal's structure and ground state.", "In our tests on compounds of Rh, Ir, Pd, Pt or Au with oxygen or a halogen, the gap in r²SCAN was typically 30 to 50% narrower than HSE06's, which may itself be too wide.", "With spin–orbit coupling a gap in r²SCAN is usually too narrow, so it needn't be nearer the real one than the gap without."], "caution": "Some of these results are doubtful; see the notes after them.", "structure": {"cell": {"a": 10.627, "c": 16.326}, "sites": [["La", "6a", 0, 0, 0.25], ["Au", "18e", 0.412, 0, 0.25], ["F", "18e", 0.2284, 0, 0.25], ["F", "18e", 0.5913, 0, 0.25], ["F", "36f", 0.0143, 0.1628, 0.8612]], "relaxed_in": "r²SCAN", "starting_structure": "a measured one from the Crystallography Open Database", "slab": {"atoms": 160, "thickness_A": 18.7, "surface_cell": {"a": 10.63, "b": 13.42, "gamma": 90.0}}}, "values": {"surface_energy_J_per_m2": 0.24, "ionisation_energy_eV": 8.56, "electron_affinity_eV": 5.74, "ionisation_energy_hse06_eV": 9.69, "electron_affinity_hse06_eV": 5.17, "gap_at_face_eV": 2.24, "filled_surface_states_above_valence_top_eV": 0.36, "empty_surface_states_below_conduction_bottom_eV": 0.22, "tensile_surface_stress_averaged_over_directions_N_per_m": 0.3, "outer_atoms_move_out_from_slab_middle_A": {"F": -1.12}}, "ground_state": {"method": "r²SCAN", "program": "dft", "energy_above_hull_meV_per_atom": 0, "magnetic_order": "none"}, "notes_on_the_results": {"notes": ["Relaxing moves F atoms by up to 2.3 Å, so the values are of a face that has rearranged, and may no longer end as it was cut.", "The values leave out spin–orbit coupling, which takes the crystal's gap from 2.82 to 2.69 eV, and can move both band edges.", "The remaining notes are on the crystal's structure and ground state.", "The ground state's band edges weren't searched for again with spin–orbit coupling, so its gap with that may be too wide."]}, "run_times": {"this_property": ["The learned potential PET-OMat, first guess at the structure, which DFT may not use (32 atoms): 8 s on 4 vCPUs (AMD EPYC).", "The learned potential PET-OMat, screening and relaxations of candidate slabs, 4 runs: from 3.8 min (at most 128 atoms, 1 face) to 21 min (at most 128 atoms, 12 faces) on 16 vCPUs, summing to 39 min.", "r²SCAN relaxation in a fixed cell, 6 runs (4 k-points, cell with vacuum): from 37 s (64 atoms, 7 steps) to 2.8 min (160 atoms, 8 steps) on 16 vCPUs (AMD EPYC), summing to 7.4 min.", "r²SCAN single point, 9 runs: from 15 s (64 atoms, 4 k-points, cell with vacuum) to 82 s (160 atoms, 4 k-points, cell with vacuum) on 16 vCPUs (AMD EPYC), summing to 5.1 min.", "r²SCAN single point, 2 runs (32 atoms): 18 s (3×3×3 k-mesh) and 25 s (24 k-points) on 4 vCPUs (AMD EPYC).", "r²SCAN single point with band energies, 3 runs (cell with vacuum): from 61 s (96 atoms, 9 k-points, bands at 20 k-points) to 3.5 min (160 atoms, 4 k-points, bands at 12 k-points) on 16 vCPUs (AMD EPYC), summing to 5.8 min.", "r²SCAN single point with band energies (32 atoms, 3×3×3 k-mesh, bands at 1 k-point): 17 s on 4 vCPUs (AMD EPYC).", "HSE06 single point with band energies (32 atoms, 3×3×3 k-mesh, bands at 2 k-points): 2.8 min on 16 vCPUs (AMD EPYC).", "HSE06 single point, 2 runs (cell with vacuum): 61 s (64 atoms, 4 k-points) and 2.0 min (96 atoms, 2 k-points) on 16 vCPUs (AMD EPYC).", "Together these used 17 vCPU-hours.", "These runs were for 3 cuts of its faces together."]}}